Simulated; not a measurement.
{"formula": "CrCo2Rh9", "space_group": "P4/mmm", "property": "orbital make-up of the electronic states", "method": {"name": "r²SCAN, with Löwdin's projections of the states", "program": "our DFT code", "known_error": "In our tests on 61 crystals, our DFT code and VASP agreed within 0.05 eV on a centre and 1 point on a share nine times in ten, but another choice of orbitals often changes a share by 10 to 60% of itself, and typically moves a centre by 0.1 eV, or by 0.3 for an early metal's d and 0.7 for a metal's p."}, "notes": ["Our DFT code projects the states on free atoms' orbitals, made orthogonal by Löwdin's method, and our own script averages over energy, so counts and shares are approximate.", "A shell's centre is the mean energy of the middle 80% of its filled states, over all its element's atoms, and its marks are the means around their 10% and 90% points. Its count includes its share of the bonds, so a formally empty shell has one too.", "Energies are from the Fermi level, and states are counted down to −12 eV, or −17 for Cr 3d. A shell may have gaps between its marks, so its centre is a mean and needn't be a level. Weight in a distant band can pull a mark far out, and the centre too.", "Densities of states are of both spins, and are converged to about 5%, except beside narrow peaks and in dips. Those at the Fermi level are averaged over about 0.1 eV, so beside a steep edge they take in its tail.", "The rest of the states lies in shells that aren't named, such as most elements' outer s, or in no orbital, as between the atoms. Most metals' empty p shells aren't projected on, so their neighbours' counts and shares take in part of that weight.", "The remaining notes are on the crystal's structure and ground state.", "r²SCAN puts the magnetic metals Cr, Fe and Co too low in energy beside many of their compounds, so one that has been made can seem unstable, most of all where that element is among its competing phases.", "r²SCAN can give a metal moments that are too large, or that the real one lacks, and can choose the wrong order."], "values": {"filled_shells": {"Cr 3d": {"electrons_per_atom": 4.9, "centre_eV": -2.29, "lower_mark_eV": -4.9, "upper_mark_eV": -0.6}, "Co 3d": {"electrons_per_atom": 7.6, "centre_eV": -2.92, "lower_mark_eV": -5.1, "upper_mark_eV": -0.7}, "Rh 4d": {"electrons_per_atom": 8.2, "centre_eV": -3.01, "lower_mark_eV": -5.3, "upper_mark_eV": -0.7}}, "states_at_the_fermi_level_per_eV_per_atom": 0.89, "mean_states_per_eV_per_atom_in_ranges_from_the_fermi_level": {"−1.5 to 0 eV": 1.37, "−0.3 to 0 eV": 0.96, "0 to 0.3 eV": 0.87, "0 to 1.5 eV": 1.04}, "shares_at_the_fermi_level_percent": {"Rh 4d": 67, "Co 3d": 18, "Cr 3d": 7, "the rest": 9}, "states_at_the_fermi_level_per_eV_per_atom_of_its_element": {"Cr 3d": 0.71, "Co 3d": 0.95, "Rh 4d": 0.79}}, "structure": {"cell": {"a": 3.775, "c": 11.246}, "sites": [["Cr", "1a", 0, 0, 0], ["Co", "2g", 0, 0, 0.335], ["Rh", "1c", 0.5, 0.5, 0], ["Rh", "2e", 0, 0.5, 0.5], ["Rh", "2h", 0.5, 0.5, 0.3337], ["Rh", "4i", 0, 0.5, 0.1692]], "relaxed_in": "r²SCAN", "starting_structure": "a calculated one from the Alexandria database"}, "ground_state": {"method": "r²SCAN", "program": "our DFT code", "energy_above_hull_meV_per_atom": 20, "magnetic_order": "ferrimagnetic"}, "notes_on_the_results": {"notes": ["Within 1.5 eV of the Fermi level the density of states, per eV and atom and averaged over about 0.1 eV, is highest (1.68) at −0.85 eV. Within 1.5 eV of the Fermi level it is lowest (0.45) at the upper end of that range."]}, "run_times": {"this_property": ["Our DFT code, r²SCAN single point with density of states (12 atoms, 400 k-points, 1,734-point k-mesh for the density of states, spin-polarised): 2.1 min on 16 vCPUs (Intel Xeon)."]}}